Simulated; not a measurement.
{"formula": "Sc3TiNi8", "space_group": "R3m", "property": "electric field gradients and quadrupole couplings", "method": {"name": "r²SCAN", "program": "our DFT code", "known_error": "In our tests on 74 crystals, 83 quadrupole couplings of various elements lay typically 10% from the measured ones, and within 25% four times in five, though small ones can be far off."}, "notes": ["The gradients are for atoms at rest. Vzz is the tensor's principal value of largest size. A coupling is the size of eQVzz/h, for the isotope's tabulated quadrupole moment Q (Stone, IAEA, INDC(NDS)-0833, 2021). A site's number counts its element's sites in the structure's order.", "The gradient at Ni1, Ni2, Ni3 and Ni4 is less sure than the known error says. In our repeats of gradients over 0.3 × 10²¹ V/m² that passed our other checks, our DFT code's and VASP's sizes differed by over a quarter at 17 of 48 sites of Ni and 12 of 44 of Ir, against 4% of all others."], "caution": "Some of these results are doubtful; see the notes after them.", "values": {"sites": {"Sc1": {"Vzz_1e21_V_per_m2": 0.36, "asymmetry": 0.0, "Vzz_axis": "along c (towards a neighbouring Sc)", "isotope": "45Sc", "quadrupole_coupling_size_MHz": 1.91, "highest_NQR_line_MHz": 0.41}, "Sc2": {"Vzz_1e21_V_per_m2": 0.05, "asymmetry": 0.0, "Vzz_axis": "along c (towards a neighbouring Sc)", "isotope": "45Sc", "quadrupole_coupling_size_MHz": 0.252, "highest_NQR_line_MHz": 0.054}, "Sc3": {"Vzz_1e21_V_per_m2": -0.35, "asymmetry": 0.0, "Vzz_axis": "along c (towards a neighbouring Ti)", "isotope": "45Sc", "quadrupole_coupling_size_MHz": 1.87, "highest_NQR_line_MHz": 0.401}, "Ti": {"Vzz_1e21_V_per_m2": -0.16, "asymmetry": 0.0, "isotope": "49Ti", "quadrupole_coupling_size_MHz": 0.966, "highest_NQR_line_MHz": 0.207}, "Ni1": {"Vzz_1e21_V_per_m2": -3.57, "asymmetry": 0.0, "isotope": "61Ni", "quadrupole_coupling_size_MHz": 14.0, "highest_NQR_line_MHz": 7.0}, "Ni2": {"Vzz_1e21_V_per_m2": -4.15, "asymmetry": 0.0, "isotope": "61Ni", "quadrupole_coupling_size_MHz": 16.3, "highest_NQR_line_MHz": 8.14}, "Ni3": {"Vzz_1e21_V_per_m2": -3.53, "asymmetry": 0.09, "isotope": "61Ni", "quadrupole_coupling_size_MHz": 13.8, "highest_NQR_line_MHz": 6.92}, "Ni4": {"Vzz_1e21_V_per_m2": -4.03, "asymmetry": 0.11, "isotope": "61Ni", "quadrupole_coupling_size_MHz": 15.8, "highest_NQR_line_MHz": 7.9}}}, "structure": {"cell": {"a": 4.805, "c": 23.573}, "sites": [["Sc", "3a", 0, 0, 0], ["Sc", "3a", 0, 0, 0.1265], ["Sc", "3a", 0, 0, 0.5035], ["Ti", "3a", 0, 0, 0.6267], ["Ni", "3a", 0, 0, 0.3141], ["Ni", "3a", 0, 0, 0.8139], ["Ni", "9b", 0.1661, 0.8339, 0.8988], ["Ni", "9b", 0.1675, 0.8325, 0.396]], "relaxed_in": "r²SCAN", "starting_structure": "a calculated one from the Alexandria database"}, "ground_state": {"method": "r²SCAN", "program": "our DFT code", "energy_above_hull_meV_per_atom": 39, "magnetic_order": "none"}, "notes_on_the_results": {"notes": ["At Ti, Ni1, Ni2, Ni3 and Ni4, a coarser mesh of k-points may change the gradient by up to a quarter, or by 0.04 × 10²¹ V/m² where it is small."]}, "run_times": {"this_property": ["Our DFT code, r²SCAN single point with electric field gradients (12 atoms, 1,323 k-points): 36 s on 16 vCPUs (AMD EPYC).", "Our DFT code, r²SCAN single point with electric field gradients (12 atoms, 500 k-points): 34 s on 4 vCPUs (AMD EPYC).", "Together these used 12 vCPU-minutes."]}}